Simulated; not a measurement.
{"formula": "TlMnAlF6", "space_group": "P312", "property": "band gap", "method": {"name": "HSE06, without phonons or spin–orbit coupling, but for the values that name the coupling", "program": "dft", "known_error": "In our tests on 44 magnetic insulators of 3d metals, HSE06 missed the measured gap, mostly an edge of absorption, by 0.7 eV on average, and was usually too wide."}, "notes": ["The least direct gap is taken within one spin.", "HSE06's band edges were sought on its k-mesh, at points where the ground state's bands lie at or near their edges, and where its own levels pointed to a narrower gap. So a place that symmetry doesn't fix is usually taken from those bands, and is only rough.", "Excitations within a partly filled d shell can absorb light far below this gap.", "That is with the moments along c, and is only an estimate, since a magnet's band edges may be other states in the two methods.", "Coordinates of k are in the reciprocal axes of the conventional cell.", "The remaining notes are on the crystal's structure and ground state.", "r²SCAN+U can choose the wrong magnetic order, or give one to a crystal that really has none."], "caution": "The crystal's structure or ground state is in some doubt; see the notes after the results.", "structure": {"cell": {"a": 5.344, "c": 5.908}, "sites": [["Tl", "1a", 0, 0, 0], ["Mn", "1d", "1/3", "2/3", 0.5], ["Al", "1f", "2/3", "1/3", 0.5], ["F", "6l", 0.4002, 0.0423, 0.6752]], "relaxed_in": "r²SCAN+U (U = 1.7 eV on Mn)", "starting_structure": "a calculated one from the Alexandria database"}, "values": {"band_gap_eV": 5.51, "gap_type": "between opposite spins", "valence_top_at": "near k = (0.66, −0.33, 0.25)", "conduction_bottom_at": "M", "least_direct_gap_eV": 5.64, "least_direct_gap_at": "M", "band_gap_with_spin_orbit_eV": 5.25, "sizes_of_the_largest_moments_within_atomic_spheres_μB": {"Mn": 4.29}}, "ground_state": {"method": "r²SCAN+U", "program": "dft", "energy_above_hull_meV_per_atom": 31, "band_gap_eV": 4.45, "band_gap_with_spin_orbit_eV": 4.19, "magnetic_order": "ferromagnetic", "kind_of_order_is_decided_in_this_method": false}, "notes_on_the_results": {"notes": ["The valence top is in the majority spin, and the conduction bottom in the other.", "The gap with spin–orbit coupling is HSE06's, less the 0.26 eV that the coupling takes from the gap in r²SCAN+U on this structure.", "The remaining notes are on the crystal's structure and ground state.", "The crystal lies 31 meV per atom above another structure of this formula, one built by analogy with a form of CsMnAlF₆, in space group Imma.", "The magnetic order is undecided, since the lowest states are too close to rank with confidence.", "The gap depends on the order: in r²SCAN+U and on the same k-points, another state, with opposed spins and no net moment, has a gap that is 0.07 eV wider."]}, "run_times": {"this_property": ["HSE06 single point with band energies (9 atoms, 4×4×4 k-mesh, bands at 1 k-point, spin-polarised): 18 s on 16 vCPUs (AMD EPYC)."]}}